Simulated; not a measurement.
{"formula": "La4PtTeSe2", "space_group": "P2/m", "property": "optical response and colour of a metal", "method": {"name": "r²SCAN+rVV10", "program": "dft", "known_error": "In our tests on 21 metals, its reflectance near 633 nm missed the measured one by 4 percentage points in the median, but by 19 to 28 in copper, TiN and AuAl₂, and in an earlier test by 38 in VN."}, "notes": ["The spectrum is that of independent particles, without local fields or spin–orbit coupling. The free electrons' damping isn't calculated, but taken as 0.1 eV. The transitions between bands are smeared by 0.1 eV, and their lifetimes, which would smooth peaks and dips, are left out.", "A reflectance is a flat surface's at normal incidence, and the colour is that of its mirror reflection in daylight. They and ε are means over polarisations. The film is free-standing and has that mean ε, and the sunlight is AM1.5G. The sphere is far smaller than the wavelength, and a value for a range is a mean over photon energy. The dip is the lowest clear local minimum from 390 to 750 nm, and its place is only rough.", "r²SCAN+rVV10 misplaces the f levels of La, so the transitions from or to them are unreliable.", "The lowest plasmon is taken as the first energy at which ε₁ rises through zero with an ε₂ under 2, or under 5 if that zero is sharp. The strongest peak of energy loss can lie far higher. Over 8 eV ε₁ often grazes zero, so the plasmon can be many eV wide, and another zero could have counted. Its energy hasn't been tested against measurement."], "values": {"unscreened_plasma_energy_of_free_electrons_eV": 2.49, "least_unscreened_plasma_energy_over_polarisations_eV": 1.82, "polarisation_of_plasmon_and_onset": "in the direction in which the crystal conducts best", "lowest_plasmon_eV": 11.24, "interband_onset_eV": null, "reflectance_percent": {"450 nm": 23, "550 nm": 16, "633 nm": 25, "650 nm": 29}, "permittivity_at_633_nm": {"ε1": 0.67, "ε2": 4.0}, "dip_in_reflectance": {"wavelength_nm": 570, "reflectance_percent": 16}, "interband_ε2": {"0.5 eV": 38, "0.75 eV": 24, "1 eV": 14, "1.25 eV": 9.4, "1.5 eV": 9.1, "2 eV": 3.6, "3 eV": 5.3, "5 eV": 8.2}, "colour_CIELAB": {"L*": 49, "a*": 12, "b*": -10, "C*": 15}, "sunlight_absorbed_by_an_opaque_piece_percent": 61, "daylight_through_a_10_nm_film_percent": 72, "width_of_hyperbolic_range_eV": 0.0, "absorption_of_a_small_sphere_in_water_um2_per_um3": {"400 to 700 nm": 13, "700 to 1350 nm": 15}, "mean_interband_ε2_from_800_to_2500_nm": 17}, "structure": {"cell": {"a": 7.624, "b": 4.281, "c": 7.715, "beta": 109.59}, "sites": [["La", "2m", 0.2651, 0, 0.7613], ["La", "2n", 0.235, 0.5, 0.2251], ["Pt", "1a", 0, 0, 0], ["Te", "1f", 0, 0.5, 0.5], ["Se", "1e", 0.5, 0.5, 0], ["Se", "1g", 0.5, 0, 0.5]], "relaxed_in": "r²SCAN+rVV10", "starting_structure": "a calculated one from the Alexandria database"}, "ground_state": {"method": "r²SCAN+rVV10", "program": "dft", "energy_above_hull_meV_per_atom": 53, "magnetic_order": "none"}, "notes_on_the_results": {"notes": ["The free electrons' plasma energy is 2.49 eV (2.9 at 53° from c, 2.7 along b and 1.8 at 33° from a). The plasmon is given for light polarised in the direction in which the crystal conducts best. That polarisation's ε₁ first rises through zero at 1.42 eV, but with an ε₂ of 8.3 that is too damped to count as a plasmon. The lowest zero that is sharp, or has little loss, is the plasmon at 11.24 eV.", "Up to 8 eV, the mean ε₂ of the transitions between bands has local peaks of 9.2 at 4.7 eV and 9.1 at 6.0 eV. For light polarised in the direction in which the crystal conducts best, the ε₂ of the transitions between bands is already over 1 at 0.3 eV, the lowest energy that is looked at, so no onset is given. A clear window, in which it stays under 1 just above the plasmon, is looked for only where the plasmon lies under 5 eV.", "At 633 nm, by axis, ε is −0.25 + 4.9i at 24° from c, 0.32 + 3.5i at 44° from a and 2.0 + 3.5i along b. Depending on the polarisation, the reflectance runs from 18 to 32%, a contrast of 14 points.", "Between 0.5 and 5 eV, a small sphere of it in water absorbs with its most prominent peak at 1.87 eV, where its cross-section for each volume is 26 μm² per μm³ and ε is −0.80 + 4.3i for the polarisation that absorbs most. By 5 eV that cross-section has risen further, to 45. The sphere's plasmon needs ε₁ near −3.5 and a small ε₂.", "From 0.39 eV to 1.50 eV, ε₁ is negative for one polarisation and positive for another, and that is the widest of several such stretches. But to count as hyperbolic it has to be larger in size than ε₂ in both, and no such range is 0.05 eV wide. Within that stretch it comes nearest at 0.59 eV, where ε is −32 + 36i at 50° from c and 7.3 + 25i at 31° from a."]}, "run_times": {"this_property": ["r²SCAN+rVV10 single point with independent-particle optics (8 atoms, 250 k-points, 174 bands, k·p interpolation between the k-points): 35 s on 16 vCPUs (AMD EPYC)."]}}